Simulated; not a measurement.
{"reaction": "[Fe(H₂O)₆]³⁺ + C₃H₆NO₂⁻ ⇌ [Fe(C₃H₇NO₂)(OH)(H₂O)₄]²⁺ + H₂O", "what": "Binding of C₃H₆NO₂⁻, to give Fe(III) with 1 × β-alaninate, at a net charge of +2", "ligand": {"name": "β-alaninate", "as_a_neutral_molecule": "C₃H₇NO₂", "SMILES_without_its_movable_protons,_and_with_its_donors_numbered": "[NH2:1]CCC([O-:2])=[O:3]"}, "about": "An equilibrium in water at 25 °C and infinite dilution, of the sort that decides what wet etches, cleans and polishes dissolve and keep in solution. A complex here has one central atom, and is given in its lowest form found, with whatever number of bound waters that has. Ions and ligands are crossed to fill series, so many of these species would really precipitate, polymerise or react further, or form too slowly to be seen, and none of that is considered.", "series": ["Binding of C₃H₆NO₂⁻, to give M(III) with 1 × β-alaninate, at a net charge of +2", "Binding of L, with a charge of −1, to give Fe(III) with 1 × L, at a net charge of +2", "Binding of C₃H₆NO₂⁻, to give Fe(III) with n × β-alaninate, at a net charge of +3 − n"], "method": {"solvent": "There are two models of the water, both inside a continuum. The fuller one gives each solute 12 explicit outer waters, beyond any that are bound to its centre. The other has no outer waters. The continuum has no hydrogen bonds, and hydrates small or highly charged ions too weakly, so without outer waters a reaction that neutralises charge is often too favourable by many powers of ten.", "structures": "The learned potential OrbMol-v2, with a cheap continuum and corrections from DFT, searched the number of bound waters, the donors, the protons' places, the shape and the conformation. The lowest forms were then relaxed in B3LYP-D4 by PySCF, in C-PCM water with SMD's radii, with def2-SVP on H to F, def2-TZVP on heavier atoms (less the main groups' f functions), and diffuse functions on N, chalcogens and halogens. They were ranked by their free energy in ωB97M-V, the main method, less 8 kJ/mol for each bound water, which is our estimate of its gain from outer waters. The lowest was given outer waters, as were any close second and any likely form with one or two more bound waters, which may last only among outer ones. The lowest of those was then taken, by that method and the potential's vibrations, or by DFT's own where those were in doubt. It's used in every method. The model with no outer waters uses the form from which that cluster was begun, which needn't be its own lowest. Except under its clusters, a species is described below as it is with no outer waters.", "outer_waters": "The learned potential searched about 250 arrangements of the outer waters on that form, and B3LYP-D4 relaxed the whole of the likeliest cluster in which the solute keeps its protons and ligands. Its vibrations are from one-sided differences of DFT's forces, less the potential's estimate of their anharmonic error. A solute X has the chemical potential of X(H₂O)₁₂, less that of (H₂O)₁₂ at a twelfth of the liquid's concentration. One minimum so stands for the liquid's many arrangements. Bound waters may come off as it relaxes, which leaves more than 12 outer ones, and those further ones are subtracted at water's own chemical potential. The solute's conformation isn't searched again among the waters, so it may keep an inner hydrogen bond that they would really open. A free ligand, or an ion with only water's ligands, usually has the mean of two or three independent searches. Any CCSD(T) value with outer waters is ωB97M-V's, plus what CCSD(T) changes in the reaction without them, in which each proton is for this counted as H₃O⁺ less H₂O. There is none if a species has another form among the waters.", "free_energies": "All methods share the terms for nuclear motion: a rigid rotor with B3LYP-D4's unscaled harmonic vibrations, from differences of its forces, with Grimme's free-rotor entropy for modes under about 100 cm⁻¹. Small imaginary wavenumbers, which waters' nearly free turns often give, count as real. The terms include the spin's multiplicity and the symmetry number, which for a complex and its clusters is that of its donors on the nearest ideal polyhedron, halved if it's chiral and its ligand isn't. A linear complex has the whole molecule's, if that is larger. Other forms, conformers and orbital degeneracy aren't counted. Solutes are at 1 mol/L, and water is the pure liquid.", "stand_ins": "So it searched again, with a closed-shell element standing in for the centre, for the forms of [Fe(C₃H₇NO₂)(OH)(H₂O)₄]²⁺. DFT relaxed both results with the real element, and the second was taken if it was clearly lower or a new form.", "energies": "Final energies are single points by PySCF, in the def2-TZVPD basis with density fitting, in SMD's continuum of water at 25 °C, with SMD18's radii for Br and I and at least 2 Å for each metal. Elements past Kr have def2's scalar-relativistic core potentials, and there is no other relativity, no spin–orbit coupling and no counterpoise correction. The second continuum is C-PCM, with 1.2 times the van der Waals radii (1.32 Å for H, and at least 2.4 Å for metals) and no surface tensions. The values in a vacuum are on the same structures. There most ions with two or more negative charges don't bind their last electrons, which only the basis holds in. Open shells are unrestricted. Several fillings of the centre's open shell were tried where its levels lie close.", "water": "With outer waters, a water molecule's chemical potential is the step from (H₂O)₁₂ to (H₂O)₁₃, by the means of about 16 searches of each. Without them, it's that of one molecule in the continuum, at 55.34 mol/L.", "properties": "Charges, spins and Wiberg's bond orders are of ωB97M-V's orbitals in SMD, in intrinsic atomic orbitals that are built on the free atoms' Hartree–Fock orbitals. The frontier levels are that calculation's too, where the lowest empty one is often a diffuse state, and the dipole is about the centre of mass.", "tests": "Of 464 species that were searched again with twice the starts, 13 came out over 14 kJ/mol lower with outer waters, which is 2.5 powers of ten in a constant, and 13 as much higher. The largest fall was 25 kJ/mol. Of 925 searches of outer waters on ions that had several, 1 ended over 25 kJ/mol above their middle one, or the lower of two. Such a stray is left out, but wouldn't be noticed in a complex with a ligand, which nearly always has only one. In 189 reactions with no outer waters, ωB97M-V/def2-QZVPPD was 2.9 kJ/mol from the main method on average (4.2% of their free energies' mean size). In 189 reactions with no outer waters, ωB97M-V by Psi4 was 0.9 kJ/mol from the main method on average (1.3% of their free energies' mean size).", "runs": "The runs below include those on rival forms, whose warnings needn't apply to the forms that are used."}, "results": [{"model": "with 12 outer waters", "equation": "[Fe(H₂O)₆]³⁺ + C₃H₆NO₂⁻ ⇌ [Fe(C₃H₇NO₂)(OH)(H₂O)₄]²⁺ + H₂O", "known_error": "Against 553 binding constants that were measured, or follow from measured constants, ωB97M-V's values with 12 outer waters were 2.5 powers of ten off on average (50% of their mean size), with a mean error of +1.8. The other methods' average misses were: PBE0-D3(BJ) 3.3, r²SCAN-D4 2.9, CCSD(T) 2.5 (on 131). Between like-charged cases that differ only in the ion or the ligand, the 2741 changes were off by 67% of their measured mean size, and 92% of the 1754 of a power of ten or more had the right sign. Within one oxidation state, the 2708 changes were off by 67% of their measured mean size, and 92% of the 1736 of a power of ten or more had the right sign. The check of ωB97M-V, whose marks were 2 powers of ten, 50% and 85%, was missed. For the 172 with a ligand that we class, like this one, as binding by two donors, the mean error was +2.3, with a standard deviation of 1.8. For the 51 with this case's charges, the mean error was +0.3, with a standard deviation of 2.1. For the 19 with this ion, the mean error was +2.4, with a standard deviation of 4.2. Too few have this ligand to give an error for those.", "scatter": "Independent searches of one solute's outer waters scatter by about 6 kJ/mol, which here is a standard deviation of about 1.3 in the value.", "log₁₀ K of binding": {"ωB97M-V": 11.0, "PBE0-D3(BJ)": 11.5, "r²SCAN-D4": 12.0}, "agreement": "The 3 methods agree in sign, and span 1.0, or 9% of ωB97M-V's value. They share the structures and the model of the water, whose errors aren't in that spread."}, {"model": "with no outer waters", "equation": "[Fe(H₂O)₆]³⁺ + C₃H₆NO₂⁻ ⇌ [Fe(C₃H₇NO₂)(OH)(H₂O)₄]²⁺ + H₂O", "known_error": "Against 553 binding constants that were measured, or follow from measured constants, ωB97M-V's values with no outer waters were 9.3 powers of ten off on average (185% of their mean size), with a mean error of +9.3. The other methods' average misses were: PBE0-D3(BJ) 10.0, r²SCAN-D4 10.1, LC-ωPBE-D3(BJ) 10.4, CCSD(T) 9.1 (on 188). Between like-charged cases that differ only in the ion or the ligand, the 2741 changes were off by 121% of their measured mean size, and 93% of the 1754 of a power of ten or more had the right sign. Within one oxidation state, the 2708 changes were off by 120% of their measured mean size, and 93% of the 1736 of a power of ten or more had the right sign. The check of ωB97M-V, whose marks were 2 powers of ten, 50% and 85%, was missed. For the 172 with a ligand that we class, like this one, as binding by two donors, the mean error was +9.8, with a standard deviation of 4.6. For the 51 with this case's charges, the mean error was +10.5, with a standard deviation of 5.4. For the 19 with this ion, the mean error was +18.2, with a standard deviation of 9.7. Too few have this ligand to give an error for those.", "log₁₀ K of binding": {"ωB97M-V": 24.9, "PBE0-D3(BJ)": 26.6, "r²SCAN-D4": 27.9, "LC-ωPBE-D3(BJ)": 26.5}, "agreement": "The 4 methods agree in sign, and span 3.0, or 12% of ωB97M-V's value. They share the structures and the model of the water, whose errors aren't in that spread.", "in_another_continuum": {"ωB97M-V in C-PCM": 37.1}}], "free_energy's_parts_kJ_per_mol": {"ωB97M-V energy in a vacuum": -1472.3, "ωB97M-V SMD solvation": 1300.9, "B3LYP-D4 nuclear motion, with spin and symmetry": 29.5, "total with no outer waters": -141.9, "ωB97M-V change to the model with outer waters": 79.1, "total with 12 outer waters": -62.7}, "species": [{"species": "[Fe(H₂O)₆]³⁺", "spin": "sextet", "spins_tried": ["sextet"], "ωB97M-V_⟨S²⟩": 8.754, "coordination_number": 6, "shape": "octahedral", "bonds_to_the_centre": [{"donor": "H₂O", "B3LYP-D4_lengths_Å": [2.031, 2.032, 2.033, 2.034, 2.035, 2.036], "ωB97M-V_bond_orders": [0.27, 0.26, 0.27, 0.27, 0.27, 0.27]}], "ωB97M-V_charges_e": {"Fe": 2.03, "H₂O, on average": 0.16}, "ωB97M-V_spin_on_the_centre": 4.42, "most_positive_proton": {"on": "O", "ωB97M-V_charge_e": 0.46, "B3LYP-D4_bond_length_Å": 0.974}, "ωB97M-V_levels_eV": {"highest filled": -12.939, "lowest empty": -2.692}, "ωB97M-V_dipole_D": 3.85, "ωB97M-V_SMD_solvation_energy_kJ_per_mol": -1959.8, "B3LYP-D4_zero_point_energy_kJ_per_mol": 389.2, "symmetry_number": 24, "searched": {"relaxations by the learned potential": 264, "constitutions ranked by DFT": 7, "forms that DFT began to relax": 4}, "its_clusters_with_outer_waters": [{"hydrogen_bonds_given_to_the_outer_waters": 12, "hydrogen_bonds_taken_from_them": 2, "ωB97M-V_charge_on_them_e": 1.03, "B3LYP-D4_bonds_to_the_centre_Å": {"H₂O": [2.023, 2.024, 2.038, 2.044, 2.055, 2.057]}, "ωB97M-V_chemical_potential_less_that_with_no_outer_waters_kJ_per_mol": -102.1}, {"hydrogen_bonds_given_to_the_outer_waters": 12, "hydrogen_bonds_taken_from_them": 1, "ωB97M-V_charge_on_them_e": 1.04, "B3LYP-D4_bonds_to_the_centre_Å": {"H₂O": [2.01, 2.022, 2.025, 2.03, 2.066, 2.083]}, "ωB97M-V_chemical_potential_less_that_with_no_outer_waters_kJ_per_mol": -101.3}, {"hydrogen_bonds_given_to_the_outer_waters": 12, "hydrogen_bonds_taken_from_them": 1, "ωB97M-V_charge_on_them_e": 1.06, "B3LYP-D4_bonds_to_the_centre_Å": {"H₂O": [2.021, 2.022, 2.025, 2.046, 2.066, 2.074]}, "ωB97M-V_chemical_potential_less_that_with_no_outer_waters_kJ_per_mol": -102.6}]}, {"species": "C₃H₆NO₂⁻", "spin": "singlet", "most_positive_proton": {"on": "N", "ωB97M-V_charge_e": 0.297, "B3LYP-D4_bond_length_Å": 1.021}, "ωB97M-V_most_negative_donor's_charge_e": -0.79, "ωB97M-V_levels_eV": {"highest filled": -9.236, "lowest empty": 1.227}, "ωB97M-V_dipole_D": 9.16, "ωB97M-V_SMD_solvation_energy_kJ_per_mol": -305.6, "B3LYP-D4_zero_point_energy_kJ_per_mol": 248.9, "symmetry_number": 1, "searched": {"relaxations by the learned potential": 176, "constitutions ranked by DFT": 1, "forms that DFT began to relax": 5}, "its_clusters_with_outer_waters": [{"hydrogen_bonds_given_to_the_outer_waters": 0, "hydrogen_bonds_taken_from_them": 6, "ωB97M-V_charge_on_them_e": -0.46, "ωB97M-V_chemical_potential_less_that_with_no_outer_waters_kJ_per_mol": -20.6}, {"hydrogen_bonds_given_to_the_outer_waters": 0, "hydrogen_bonds_taken_from_them": 6, "ωB97M-V_charge_on_them_e": -0.46, "ωB97M-V_chemical_potential_less_that_with_no_outer_waters_kJ_per_mol": -15.7}, {"hydrogen_bonds_given_to_the_outer_waters": 0, "hydrogen_bonds_taken_from_them": 6, "ωB97M-V_charge_on_them_e": -0.47, "ωB97M-V_chemical_potential_less_that_with_no_outer_waters_kJ_per_mol": -18.3}]}, {"species": "[Fe(C₃H₇NO₂)(OH)(H₂O)₄]²⁺", "spin": "sextet", "spins_tried": ["sextet"], "ωB97M-V_⟨S²⟩": 8.757, "coordination_number": 6, "shape": "octahedral", "opposite_each_other": ["H₂O and H₂O", "H₂O and H₂O", "OH and carboxyl O of C₃H₇NO₂"], "bonds_to_the_centre": [{"donor": "carboxyl O of C₃H₇NO₂", "B3LYP-D4_lengths_Å": [2.042], "ωB97M-V_bond_orders": [0.23]}, {"donor": "OH", "B3LYP-D4_lengths_Å": [1.84], "ωB97M-V_bond_orders": [0.67]}, {"donor": "H₂O", "B3LYP-D4_lengths_Å": [2.076, 2.117, 2.122, 2.131], "ωB97M-V_bond_orders": [0.24, 0.2, 0.2, 0.19]}], "ωB97M-V_charges_e": {"Fe": 1.91, "C₃H₇NO₂": 0.29, "H₂O, on average": 0.09, "OH": -0.57}, "ωB97M-V_spin_on_the_centre": 4.32, "the_ligands'_movable_protons_are_on": {"amine N": 1}, "most_positive_proton": {"on": "O", "ωB97M-V_charge_e": 0.444, "B3LYP-D4_bond_length_Å": 0.972}, "ωB97M-V_levels_eV": {"highest filled": -10.637, "lowest empty": -1.317}, "ωB97M-V_dipole_D": 21.16, "ωB97M-V_SMD_solvation_energy_kJ_per_mol": -933.7, "B3LYP-D4_zero_point_energy_kJ_per_mol": 587.7, "symmetry_number": 4, "searched": {"relaxations by the learned potential": 660, "constitutions ranked by DFT": 88, "forms that DFT began to relax": 20}, "other_forms": [{"form": "[Fe(C₃H₇NO₂)(OH)(H₂O)₃]²⁺", "spin": "sextet", "shape": "octahedral", "donors": {"carboxyl O of C₃H₇NO₂": 2, "H₂O": 3, "OH": 1}, "the_ligands'_movable_protons_are_on": {"amine N": 1}, "free_energy_above_it_with_no_outer_waters_kJ_per_mol": {"ωB97M-V": -1.9, "PBE0-D3(BJ)": 1.4, "r²SCAN-D4": 0.7, "LC-ωPBE-D3(BJ)": -3.9}}, {"form": "[Fe(C₃H₇NO₂)(OH)(H₂O)₃]²⁺", "spin": "sextet", "shape": "trigonal bipyramidal", "donors": {"carboxyl O of C₃H₇NO₂": 1, "H₂O": 3, "OH": 1}, "the_ligands'_movable_protons_are_on": {"amine N": 1}, "free_energy_above_it_with_no_outer_waters_kJ_per_mol": {"ωB97M-V": 13.4, "PBE0-D3(BJ)": 8.3, "r²SCAN-D4": 11.0, "LC-ωPBE-D3(BJ)": 6.5}}], "B3LYP-D4_harmonic_wavenumbers_cm⁻¹": "30 36 54 74 91 98 116 131 140 148 152 162 170 175 191 197 202 217 250 278 296 332 336 341 359 409 421 423 441 464 516 531 597 609 617 629 662 674 683 830 874 927 949 1026 1055 1096 1129 1262 1324 1353 1381 1417 1431 1458 1460 1556 1565 1569 1581 1586 1610 1618 2909 3058 3108 3120 3174 3383 3468 3504 3735 3736 3741 3776 3790 3814 3814 3820", "B3LYP-D4_atoms_Å": "Fe 0.000 0.000 0.000; N 0.398 -4.355 1.124; C -0.798 -4.207 2.010; C -0.588 -3.120 3.051; C -0.397 -1.718 2.499; O -0.249 -1.613 1.227; O -0.372 -0.750 3.287; H 0.249 -5.073 0.403; H 1.238 -4.619 1.656; H -1.650 -3.984 1.355; H -0.967 -5.177 2.493; H 0.287 -3.347 3.683; H -1.456 -3.104 3.727; O -0.234 -1.432 -1.561; O 0.238 1.377 -1.197; O 2.067 -0.455 0.143; O 0.118 1.211 1.682; O -2.107 0.167 0.116; H 0.250 1.234 -2.157; H 0.391 -1.363 -2.302; H 2.276 -1.355 0.446; H 0.978 1.640 1.825; H -2.579 -0.648 0.357; H -0.037 0.577 2.458; H 2.596 -0.306 -0.659; H -0.229 -2.364 -1.287; H 0.589 -3.456 0.652; H -2.557 0.522 -0.670", "forms_compared_with_outer_waters": {"about": "Each is from its own search, and as DFT left it. Their free energies are by ωB97M-V and the learned potential's vibrations, and are unsure by about 10 kJ/mol. ", "forms": [{"form": "[Fe(C₃H₇NO₂)(OH)(H₂O)₄]²⁺", "spin": "sextet", "shape": "octahedral", "donors": {"carboxyl O of C₃H₇NO₂": 1, "H₂O": 4, "OH": 1}, "the_ligands'_movable_protons_are_on": {"amine N": 1}, "free_energy_kJ_per_mol": 0}, {"form": "[Fe(C₃H₇NO₂)(OH)(H₂O)₃]²⁺", "spin": "sextet", "shape": "octahedral", "donors": {"carboxyl O of C₃H₇NO₂": 2, "H₂O": 3, "OH": 1}, "the_ligands'_movable_protons_are_on": {"amine N": 1}, "free_energy_kJ_per_mol": 17}]}, "its_clusters_with_outer_waters": [{"hydrogen_bonds_given_to_the_outer_waters": 9, "hydrogen_bonds_taken_from_them": 2, "ωB97M-V_charge_on_them_e": 0.54, "B3LYP-D4_bonds_to_the_centre_Å": {"carboxyl O of C₃H₇NO₂": [2.044], "OH": [1.87], "H₂O": [2.08, 2.091, 2.091, 2.117]}, "ωB97M-V_chemical_potential_less_that_with_no_outer_waters_kJ_per_mol": -50.1}], "the_first_cluster's_B3LYP-D4_atoms_Å": "Fe 0.000 0.000 0.000; N 1.088 -3.830 0.305; C 0.407 -4.172 1.594; C 0.805 -3.230 2.723; C 0.594 -1.758 2.422; O -0.115 -1.489 1.396; O 1.116 -0.883 3.153; H 1.089 -4.632 -0.334; H 2.075 -3.530 0.458; H -0.674 -4.148 1.404; H 0.693 -5.199 1.851; H 1.857 -3.376 3.008; H 0.207 -3.480 3.614; O -0.137 -1.629 -1.345; O -0.046 1.403 -1.236; O 2.065 -0.276 -0.173; O 0.374 1.248 1.635; O -2.069 0.039 0.211; H -0.515 1.277 -2.089; H 0.237 -1.443 -2.246; H 2.543 -1.077 0.167; H 1.077 1.943 1.470; H -2.459 -0.768 0.637; H 0.713 0.647 2.348; H 2.461 -0.052 -1.053; H -1.033 -2.046 -1.464; H 0.623 -3.043 -0.186; H -2.527 0.097 -0.674; O -2.564 -2.748 -1.514; H -2.677 -3.653 -1.840; H -2.879 -2.737 -0.576; O -5.906 -1.408 0.856; H -6.528 -2.103 0.591; H -5.895 -0.768 0.099; O 3.473 -2.383 0.778; H 3.697 -2.108 1.706; H 4.319 -2.499 0.320; O 0.925 -0.883 -3.706; H 1.204 -1.513 -4.388; H 1.735 -0.387 -3.431; O 2.078 2.884 -1.632; H 1.209 2.391 -1.516; H 1.874 3.677 -2.152; O 2.989 0.522 -2.599; H 2.810 1.477 -2.410; H 3.928 0.455 -2.830; O 2.204 3.124 1.109; H 3.086 2.869 1.422; H 2.268 3.118 0.123; O -3.342 -2.201 1.025; H -3.161 -2.699 1.836; H -4.312 -1.975 1.032; O -5.785 0.361 -1.234; H -5.824 1.278 -0.922; H -4.891 0.265 -1.640; O -1.212 0.819 -3.726; H -0.464 0.202 -3.913; H -1.253 1.437 -4.471; O 3.816 -1.519 3.344; H 2.883 -1.216 3.431; H 4.351 -0.713 3.407; O -3.261 -0.152 -2.194; H -3.116 -1.123 -2.176; H -2.607 0.205 -2.840"}], "run_times": ["a search by a learned potential (OrbMol-v2, with a cheap continuum), with single points by B3LYP-D4 in C-PCM water in PySCF, 3 runs (3 to 22 atoms): 18 to 140 s each on 8 vCPUs (AMD EPYC, Intel Xeon).", "relaxation of the likeliest forms by B3LYP-D4 in C-PCM water, in PySCF (22 atoms): 554 s on 8 vCPUs (AMD EPYC).", "a search by a learned potential (OrbMol-v2, with a cheap continuum), with single points and forces by B3LYP-D4 in C-PCM water in PySCF (22 atoms): 166 s on 8 vCPUs (AMD EPYC).", "relaxation of the likeliest forms by B3LYP-D4 in C-PCM water, in PySCF, 2 runs (3 to 12 atoms): 17 to 199 s each on 4 vCPUs (AMD EPYC).", "vibrations by B3LYP-D4 in C-PCM water, in PySCF, 2 runs (3 to 12 atoms): 5 to 190 s each on 4 vCPUs (AMD EPYC).", "def2-TZVPD single points in PySCF, in four functionals in SMD water, and in ωB97M-V also in C-PCM and a vacuum, 14 runs (3 to 28 atoms): 11 to 2,397 s each on 4 vCPUs (AMD EPYC).", "vibrations by B3LYP-D4 in C-PCM water, in PySCF, 4 runs (19 to 28 atoms): 302 to 1,099 s each on 16 vCPUs (AMD EPYC).", "a search of outer waters by a learned potential (OrbMol-v2, with a cheap continuum), 8 runs (48 to 64 atoms): 503 to 1,262 s each on 32 vCPUs (AMD EPYC, Intel Xeon).", "relaxation with outer waters by B3LYP-D4 in C-PCM water, in PySCF, 6 runs (48 to 55 atoms): 413 to 1,444 s each on 16 vCPUs (AMD EPYC, Intel Xeon).", "vibrations with outer waters by B3LYP-D4 in C-PCM water, in PySCF, 17 runs (48 to 64 atoms): 1,480 to 3,876 s each on 32 vCPUs (AMD EPYC, Intel Xeon).", "def2-TZVPD single points in PySCF, in three functionals in SMD water, 6 runs (48 to 55 atoms): 660 to 1,897 s each on 16 vCPUs (AMD EPYC).", "a search by a learned potential (OrbMol-v2, with a cheap continuum), with single points and forces by B3LYP-D4 in C-PCM water in PySCF, 2 runs (31 atoms): 807 to 1,241 s each on 16 vCPUs (AMD EPYC, Intel Xeon).", "relaxation of the likeliest forms by B3LYP-D4 in C-PCM water, in PySCF, 3 runs (28 atoms): 507 to 1,287 s each on 16 vCPUs (AMD EPYC).", "a search by a learned potential (OrbMol-v2, with a cheap continuum and a closed-shell stand-in for the centre), with single points and forces by B3LYP-D4 in C-PCM water in PySCF (28 atoms): 1,396 s on 16 vCPUs (AMD EPYC).", "relaxation with outer waters by B3LYP-D4 in C-PCM water, in PySCF, 2 runs (61 to 64 atoms): 917 to 1,322 s each on 32 vCPUs (AMD EPYC, Intel Xeon).", "def2-TZVPD single points in PySCF, in three functionals in SMD water, 2 runs (61 to 64 atoms): 1,352 to 1,561 s each on 32 vCPUs (AMD EPYC)."]}